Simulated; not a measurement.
{"formula": "V3S5", "space_group": "P1", "property": "a calculation that gave no result", "of": {"calculation": "a slab", "settings": {"faces": 3, "most_electrons": 3000, "hybrid_electrons": 1200, "states": true, "thickness": 12, "hybrid": true}, "face": "(1 -1 1)", "cut": "2 of 2"}, "method": {"name": "a slab, for the crystal as relaxed in r²SCAN", "program": "dft"}, "notes": ["Those differ slightly, which adds to the error of any difference between the runs, and can by itself fail a check.", "The remaining notes are on the crystal's structure and ground state.", "r²SCAN can choose the wrong magnetic order, or give one to a crystal that really has none."], "caution": "The crystal's structure or ground state is in some doubt; see the notes after the results.", "structure": {"cell": {"a": 5.58, "b": 7.111, "c": 7.831, "alpha": 110.8, "beta": 97.17, "gamma": 104.93}, "sites": [["V", "1a", 0, 0, 0], ["V", "1a", 0.0706, 0.2906, 0.8007], ["V", "1a", 0.199, 0.3956, 0.3934], ["V", "1a", 0.4132, 0.8019, 0.7985], ["V", "1a", 0.6073, 0.1938, 0.1935], ["V", "1a", 0.7992, 0.5981, 0.5958], ["S", "1a", 0.0444, 0.652, 0.8917], ["S", "1a", 0.1025, 0.9419, 0.7042], ["S", "1a", 0.241, 0.0559, 0.2922], ["S", "1a", 0.3029, 0.3407, 0.1008], ["S", "1a", 0.4331, 0.4503, 0.6921], ["S", "1a", 0.4956, 0.7369, 0.498], ["S", "1a", 0.6396, 0.852, 0.0928], ["S", "1a", 0.7032, 0.1454, 0.8996], ["S", "1a", 0.8427, 0.2525, 0.4946], ["S", "1a", 0.9007, 0.5402, 0.3026]], "relaxed_in": "r²SCAN", "starting_structure": "a guess, made by putting other elements into another crystal's structure, and relaxing or resizing it with learned potentials"}, "ground_state": {"method": "r²SCAN", "program": "dft", "energy_above_hull_meV_per_atom": 56, "magnetic_order": "antiferromagnetic"}, "notes_on_the_results": {"notes": ["The slab of (1 -1 1) gave no values. A run needed more time or memory than it was given.", "The remaining notes are on the crystal's structure and ground state.", "Another structure of this formula, one from the Materials Project in space group P-1, lies 30 meV per atom below the crystal.", "Calculated moments can open a gap as narrow as this crystal's in one that is really a metal, as r²SCAN's do in TaSe₂, though a real gap may also be wider."]}, "run_times": {"this_calculation": ["The learned potential PET-OMat, first guess at the structure, which DFT may not use (32 atoms): 17 s on 4 vCPUs (AMD EPYC).", "The learned potential PET-OMat, screening and relaxations of candidate slabs, 5 runs: from 9 s (at most 96 atoms) to 5.4 min (at most 96 atoms, 12 faces) on 16 vCPUs, summing to 14 min.", "r²SCAN single point, with its SCF unconverged (96 atoms, 12 k-points, spin-polarised, cell with vacuum): 52 min on 16 vCPUs (AMD EPYC).", "r²SCAN single point, with its SCF unconverged, 7 runs (spin-polarised, cell with vacuum): from 1.9 h (288 atoms, 4 k-points) to 4.6 h (160 atoms, 28 k-points) on 32 vCPUs, summing to 21 h.", "r²SCAN single point, 3 runs (spin-polarised, cell with vacuum): from 64 min (160 atoms, 8 k-points) to 3.6 h (288 atoms, 4 k-points) on 32 vCPUs (AMD EPYC), summing to 5.9 h.", "r²SCAN single point, 2 runs (64 atoms, spin-polarised, cell with vacuum): 5.7 min (6 k-points) and 59 min (35 k-points) on 16 vCPUs (AMD EPYC).", "r²SCAN single point, 5 runs (spin-polarised): from 55 s (32 atoms, 64 k-points) to 7.4 min (32 atoms, 385 k-points) on 16 vCPUs (AMD EPYC), summing to 15 min.", "r²SCAN single point, 3 runs (spin-polarised, cell with vacuum): from 6.7 min (160 atoms, 8 k-points) to 11 min (96 atoms, 35 k-points) on 32 vCPUs (AMD EPYC), summing to 28 min.", "r²SCAN single point, out of memory, 6 runs (spin-polarised, cell with vacuum): from 4 s (96 atoms, 35 k-points) to 27 s (288 atoms, 12 k-points) on 32 vCPUs, summing to 52 s.", "r²SCAN single point, out of memory, 2 runs (160 atoms, 28 k-points, spin-polarised, cell with vacuum): 22 to 28 s each on 16 vCPUs (AMD EPYC).", "r²SCAN relaxation in a fixed cell (64 atoms, 6 k-points, spin-polarised, cell with vacuum, 5 steps): 22 min on 16 vCPUs (AMD EPYC).", "r²SCAN relaxation in a fixed cell (64 atoms, 20 k-points, spin-polarised, cell with vacuum, 6 steps): 87 min on 32 vCPUs (AMD EPYC).", "r²SCAN relaxation in a fixed cell, with its SCF unconverged (64 atoms, 20 k-points, spin-polarised, cell with vacuum, 3 steps): 1.8 h on 16 vCPUs (AMD EPYC).", "r²SCAN relaxation in a fixed cell (96 atoms, 20 k-points, spin-polarised, cell with vacuum, 5 steps): 11 min on 32 vCPUs (AMD EPYC).", "HSE06 single point with band energies, 2 runs (32 atoms, 18 k-points, spin-polarised): 3.0 min (bands at 7 k-points) and 4.5 min (bands at 6 k-points) on 32 vCPUs (AMD EPYC).", "PBEsol+U single point, 6 runs (32 atoms, 6 k-points, spin-polarised): 26 s to 1.7 min each on 4 vCPUs (AMD EPYC), summing to 5.6 min.", "PBEsol+U search for the lowest filling of the orbitals (32 atoms, 6 k-points, spin-polarised, light settings): 4.0 min on 4 vCPUs (AMD EPYC).", "PBEsol+U single point (32 atoms, 6 k-points, spin-polarised): 1.7 min on 4 vCPUs (AMD EPYC).", "HSE06 single point with band energies, with its SCF unconverged (32 atoms, 18 k-points, bands at 6 k-points, spin-polarised): 3.0 min on 32 vCPUs (AMD EPYC).", "HSE06 single point with band energies (32 atoms, 18 k-points, bands at 6 k-points, spin-polarised): 22 min on 32 vCPUs (AMD EPYC).", "r²SCAN single point with band energies, 2 runs (32 atoms, bands at 1 k-point, spin-polarised): 20 s (18 k-points) and 41 s (40 k-points) on 16 vCPUs (AMD EPYC).", "HSE06 single point, with its SCF unconverged (64 atoms, 6 k-points, spin-polarised, cell with vacuum): 8.3 min on 32 vCPUs (AMD EPYC).", "HSE06 single point, unfinished (64 atoms, 6 k-points, spin-polarised, cell with vacuum): 5.0 h on 32 vCPUs (AMD EPYC).", "Together these used 1173 vCPU-hours."]}}